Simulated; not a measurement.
{"formula": "La4SbPTe2", "space_group": "P2/m", "property": "optical response and colour of a metal", "method": {"name": "r²SCAN+rVV10", "program": "dft", "known_error": "In our tests on 21 metals, its reflectance near 633 nm missed the measured one by 4 percentage points in the median, but by 19 to 28 in copper, TiN and AuAl₂, and in an earlier test by 38 in VN."}, "notes": ["The spectrum is that of independent particles, without local fields or spin–orbit coupling. The free electrons' damping isn't calculated, but taken as 0.1 eV. The transitions between bands are smeared by 0.1 eV, and their lifetimes, which would smooth peaks and dips, are left out.", "A reflectance is a flat surface's at normal incidence, and the colour is that of its mirror reflection in daylight. They and ε are means over polarisations. The film is free-standing and has that mean ε, and the sunlight is AM1.5G. The sphere is far smaller than the wavelength, and a value for a range is a mean over photon energy.", "r²SCAN+rVV10 misplaces the f levels of La, so the transitions from or to them are unreliable.", "The lowest plasmon is taken as the first energy at which ε₁ rises through zero with an ε₂ under 2, or under 5 if that zero is sharp. The strongest peak of energy loss can lie far higher."], "structure": {"cell": {"a": 7.797, "b": 4.474, "c": 7.88, "beta": 109.15}, "sites": [["La", "2m", 0.2712, 0, 0.7759], ["La", "2n", 0.258, 0.5, 0.2324], ["Sb", "1a", 0, 0, 0], ["P", "1e", 0.5, 0.5, 0], ["Te", "1f", 0, 0.5, 0.5], ["Te", "1g", 0.5, 0, 0.5]], "relaxed_in": "r²SCAN+rVV10", "starting_structure": "a calculated one from the Alexandria database"}, "values": {"unscreened_plasma_energy_of_free_electrons_eV": 3.27, "least_unscreened_plasma_energy_over_polarisations_eV": 3.08, "polarisation_of_plasmon_and_onset": "none, as they are those of the mean ε", "lowest_plasmon_eV": 1.32, "interband_onset_eV": null, "width_of_clear_window_above_plasmon_eV": 0.0, "reflectance_percent": {"450 nm": 30, "550 nm": 29, "633 nm": 26, "650 nm": 24}, "permittivity_at_633_nm": {"ε1": 8.2, "ε2": 3.4}, "interband_ε2": {"0.5 eV": 13, "0.75 eV": 7.4, "1 eV": 3.8, "1.25 eV": 1.8, "1.5 eV": 1.1, "2 eV": 3.7, "3 eV": 7.7, "5 eV": 8.3}, "colour_CIELAB": {"L*": 60, "a*": -2, "b*": -3, "C*": 4}, "sunlight_absorbed_by_an_opaque_piece_percent": 64, "daylight_through_a_10_nm_film_percent": 55, "width_of_hyperbolic_range_eV": 0.0, "absorption_of_a_small_sphere_in_water_um2_per_um3": {"400 to 700 nm": 8.8, "700 to 1350 nm": 15}, "mean_interband_ε2_from_800_to_2500_nm": 4.6}, "ground_state": {"method": "r²SCAN+rVV10", "program": "dft", "energy_above_hull_meV_per_atom": 22, "magnetic_order": "none"}, "notes_on_the_results": {"notes": ["The free electrons' plasma energy is 3.27 eV (3.4 along b, 3.3 at 3° from a and 3.1 nearly perpendicular to the ab plane). With the transitions between bands, the lowest plasmon lies at 1.32 eV, where the mean ε₁ rises through zero and ε₂, with the free electrons' part, is 2.0.", "Up to 8 eV, the mean ε₂ of the transitions between bands has a local peak of 9.5 at 4.4 eV. It is already over 1 at 0.3 eV, the lowest energy that is looked at, so no onset is given. It is over 1 at the plasmon, so no clear window, in which it would stay under 1, opens there.", "Between 0.5 and 5 eV, a small sphere of it in water absorbs with its most prominent peak at 1.18 eV, where its cross-section for each volume is 45 μm² per μm³ and ε is −3.2 + 2.0i for the polarisation that absorbs most. The sphere's plasmon needs ε₁ near −3.5 and a small ε₂.", "From 5.81 eV to 5.88 eV, ε₁ is negative for one polarisation and positive for another. But to count as hyperbolic it has to be larger in size than ε₂ in both, and no such range is 0.05 eV wide. Within that stretch it comes nearest at 5.84 eV, where ε is −0.19 + 8.6i at 3° from c and 0.21 + 9.1i nearly perpendicular to the bc plane."]}, "run_times": {"this_property": ["r²SCAN+rVV10 single point with independent-particle optics (8 atoms, 240 k-points, 120-point k-mesh for the optics, 167 bands, k·p interpolation between the k-points): 67 s on 16 vCPUs (AMD EPYC)."]}}